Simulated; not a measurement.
{"formula": "Sc8RhPd2", "space_group": "C2/m", "property": "surface energy and work function", "of": {"face": "(0 0 1)", "termination": "Sc, with ScPd at 0.85 Å beneath it as cut"}, "method": {"name": "r²SCAN on a slab", "program": "dft", "known_error": "In our r²SCAN tests, work functions were 0.2 eV too low on average and up to 0.7 (37 faces of 16 crystals), and five elements' mean surface energies within 21% of measurement; compounds' are untested."}, "notes": ["The surface stress is rough: in our test on one face of a metal, it went from 0.8 to 1.9 N/m with the mesh and the thickness.", "The cut breaks 31.6 Sc–Sc (3.14 to 3.65 Å) and 15.8 Sc–Pd (2.62 to 2.95 Å) bonds per nm², for the two new faces together.", "The slab is bare and stoichiometric. A learned potential (PET-OMat) chose its cut and starting positions, from which r²SCAN relaxed it. A reconstruction may have been missed, and no other thickness was tried."], "values": {"surface_energy_J_per_m2": 1.5, "work_function_eV": 3.44, "tensile_surface_stress_averaged_over_directions_N_per_m": 1.0, "outer_atoms_move_out_from_slab_middle_A": {"Sc": -0.18}}, "structure": {"cell": {"a": 15.891, "b": 4.777, "c": 6.373, "beta": 109.33}, "sites": [["Sc", "4i", 0.0964, 0, 0.4419], ["Sc", "4i", 0.1657, 0, 0.9642], ["Sc", "4i", 0.3042, 0, 0.7035], ["Sc", "4i", 0.4707, 0, 0.2096], ["Rh", "2a", 0, 0, 0], ["Pd", "4i", 0.3182, 0, 0.3049]], "relaxed_in": "r²SCAN", "starting_structure": "a calculated one from the Alexandria database", "slab": {"atoms": 22, "thickness_A": 12.0, "surface_cell": {"a": 4.78, "b": 8.3, "gamma": 73.3}}}, "ground_state": {"method": "r²SCAN", "program": "dft", "energy_above_hull_meV_per_atom": 19, "magnetic_order": "none"}, "notes_on_the_results": {"notes": ["Another cut of this face gives 1.43 J/m², as the mean of its two sides.", "Another cut of this face gives 1.48 J/m², as the mean of its two sides."]}, "run_times": {"this_property": ["The learned potential PET-OMat, first guess at the structure, which DFT may not use (11 atoms): 14 s on 4 vCPUs (AMD EPYC).", "The learned potential PET-OMat, screening and relaxations of candidate slabs, 4 runs (at most 112 atoms): from 35 s (1 face) to 5.2 min (15 faces) on 16 vCPUs, summing to 7.8 min.", "r²SCAN relaxation in a fixed cell, 5 runs (cell with vacuum): from 44 s (22 atoms, 48 k-points, 5 steps) to 4.3 min (44 atoms, 24 k-points, 9 steps) on 16 vCPUs (Intel Xeon), summing to 10 min.", "r²SCAN single point, 9 runs: from 44 s (11 atoms, 924 k-points) to 2.1 min (44 atoms, 48 k-points, cell with vacuum) on 16 vCPUs (Intel Xeon), summing to 12 min.", "Together these used 8.0 vCPU-hours.", "These runs were for 5 cuts of its faces together."]}}